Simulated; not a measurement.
{"formula": "Rb2Na2P2Se6", "space_group": "C2/m", "property": "orbital make-up of the electronic states", "method": {"name": "r²SCAN+rVV10, with Löwdin's projections of the states", "program": "our DFT code", "known_error": "In our tests on 61 crystals, our DFT code and VASP agreed within 0.05 eV on a centre and 1 point on a share nine times in ten, but another choice of orbitals often changes a share by 10 to 60% of itself, and typically moves a centre by 0.1 eV, or by 0.3 for an early metal's d and 0.7 for a metal's p."}, "notes": ["Our DFT code projects the states on free atoms' orbitals, made orthogonal by Löwdin's method, and our own script averages over energy, so counts and shares are approximate.", "A shell's centre is the mean energy of the middle 80% of its filled states, over all its element's atoms, and its marks are the means around their 10% and 90% points. Its count includes its share of the bonds, so a formally empty shell has one too.", "Energies are from the valence-band top, and states are counted down to −17 eV. A shell may have gaps between its marks, so its centre is a mean and needn't be a level. Weight in a distant band can pull a mark far out, and the centre too.", "The shares of the highest filled and the lowest empty state are means over any states that are degenerate with them. Those within 0.3 eV can differ, since a flatter band nearby can outweigh that state.", "These states are calculated without spin–orbit coupling, which would split Rb 4p and Se 4p.", "The remaining notes are on the crystal's structure and ground state.", "The gap in r²SCAN+rVV10 is typically 20 to 30% too narrow, by our tests."], "caution": "Some of these results are doubtful; see the notes after them.", "structure": {"cell": {"a": 7.009, "b": 12.091, "c": 8.838, "beta": 106.9}, "sites": [["Rb", "4g", 0, 0.1819, 0], ["Na", "4h", 0, 0.3334, 0.5], ["P", "4i", 0.0499, 0, 0.6353], ["Se", "4i", 0.2242, 0, 0.2924], ["Se", "8j", 0.2277, 0.1501, 0.7044]], "relaxed_in": "r²SCAN+rVV10", "starting_structure": "a calculated one, made by putting other elements into a structure from the Materials Project or the Crystallography Open Database and relaxing it with the learned potential PET-OMat"}, "values": {"filled_shells": {"Rb 4p": {"electrons_per_atom": 6.0, "centre_eV": -10.86, "lower_mark_eV": -11.1, "upper_mark_eV": -10.7}, "P 3p": {"electrons_per_atom": 3.0, "centre_eV": null, "lower_mark_eV": null, "upper_mark_eV": -3.0}, "Se 4p": {"electrons_per_atom": 4.7, "centre_eV": -1.74, "lower_mark_eV": -5.0, "upper_mark_eV": -0.4}}, "shares_within_0.3_eV_of_the_valence_band_top_percent": {"Se 4p": 99, "the rest": 1}, "shares_within_0.3_eV_of_the_conduction_band_bottom_percent": {"Se 4p": 48, "P 3p": 4, "the rest": 48}, "shares_of_the_highest_filled_state_percent": {"Se 4p": 99, "the rest": 1}, "shares_of_the_lowest_empty_state_percent": {"Se 4p": 34, "P 3p": 8, "the rest": 59}}, "ground_state": {"method": "r²SCAN+rVV10", "program": "our DFT code", "energy_above_hull_meV_per_atom": 14, "magnetic_order": "none"}, "notes_on_the_results": {"notes": ["Part of P 3p lies far down, among the s bands, which pull its lower mark down to −12.6 eV, and can pull its centre too, which comes out at −6.20 eV, so neither is given as a value.", "The highest energy at which Rb 4p holds most of the states is −10.65 eV, and the next band begins 0.85 eV above that.", "The rest of the states lies in shells that aren't named, such as most elements' outer s, or in no orbital, as between the atoms. At the conduction-band bottom it is so large that the named shells are a poor description. Most metals' empty p shells aren't projected on, so their neighbours' counts and shares take in part of that weight."]}, "run_times": {"this_property": ["Our DFT code, r²SCAN+rVV10 single point with density of states (12 atoms, 75 k-points, 700-point k-mesh for the density of states): 41 s on 16 vCPUs (Intel Xeon)."]}}